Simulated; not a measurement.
{"formula": "Ba2H3I", "space_group": "P-3m1", "property": "electric field gradients and quadrupole couplings", "method": {"name": "r²SCAN", "program": "dft", "known_error": "In our tests on 74 crystals, 83 quadrupole couplings of various elements lay typically 10% from the measured ones, and within 25% four times in five, though small ones can be far off."}, "notes": ["The gradients are for atoms at rest. Vzz is the tensor's principal value of largest size. A coupling is the size of eQVzz/h, for the isotope's tabulated quadrupole moment Q (Stone, IAEA, INDC(NDS)-0833, 2021). A site's number counts its element's sites in the structure's order.", "Spin–orbit coupling is left out, which can move the gradients at and beside I. In our tests it moved some heavy elements' by next to nothing, and Bi's in Bi₂Se₃ by over half.", "Our tests had no ²H.", "The remaining notes are on the crystal's structure and ground state.", "The gap in r²SCAN is typically 20 to 30% too narrow, by our tests."], "values": {"sites": {"Ba": {"Vzz_1e21_V_per_m2": 5.91, "asymmetry": 0.0, "isotope": "137Ba", "quadrupole_coupling_size_MHz": 33.7, "highest_NQR_line_MHz": 16.9}, "H1": {"Vzz_1e21_V_per_m2": -0.024, "asymmetry": 0.0, "isotope": "2H", "quadrupole_coupling_size_MHz": 0.0017, "highest_NQR_line_MHz": 0.0013}, "H2": {"Vzz_1e21_V_per_m2": -0.06, "asymmetry": 0.0, "isotope": "2H", "quadrupole_coupling_size_MHz": 0.0041, "highest_NQR_line_MHz": 0.0031}, "I": {"Vzz_1e21_V_per_m2": 6.27, "asymmetry": 0.0, "Vzz_axis": "along c", "isotope": "127I", "quadrupole_coupling_size_MHz": 104, "highest_NQR_line_MHz": 31.3}}}, "structure": {"cell": {"a": 4.511, "c": 8.094}, "sites": [["Ba", "2d", "1/3", "2/3", 0.184], ["H", "1a", 0, 0, 0], ["H", "2d", "1/3", "2/3", 0.8564], ["I", "1b", 0, 0, 0.5]], "relaxed_in": "r²SCAN", "starting_structure": "a calculated one from the Materials Project"}, "ground_state": {"method": "r²SCAN", "program": "dft", "energy_above_hull_meV_per_atom": 0, "magnetic_order": "none"}, "notes_on_the_results": {"notes": ["By Löwdin's projections, I's p orbital along the axis of Vzz holds 1.73 electrons, and the two across it 1.80 each on average. These counts move charge from anions to cations, so they compare only between sites with like neighbours, and to about 0.03 electron. In our tests an imbalance of under 0.2 electron followed the gradient poorly."]}, "run_times": {"this_property": ["r²SCAN single point with electric field gradients (6 atoms, 320 k-points): 4 s on 4 vCPUs (AMD EPYC).", "r²SCAN single point (6 atoms, 320 k-points): 5 s on 4 vCPUs (AMD EPYC).", "Together these used 36 vCPU-seconds."]}}